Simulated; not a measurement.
{"film": "RuAl", "face": "RuAl(100)", "precursor": "Ru(EtCp)2", "co_reactants": ["Al(N(CH3)2)3", "H2"], "abbreviations": {"EtCpH": "1-ethylcyclopentadiene, C7H10", "EtCp": "ethylcyclopentadienyl, C7H9"}, "about": "A calculated cycle of thermal atomic layer deposition (ALD), in growth on one face of the film itself, so it says nothing of nucleation on another material. Its values are calculated, and use a measurement only where they say so. The precursor and the process may never have been tried, and volatility wasn't calculated. * marks an adsorbed species, (g) a gas and (s) a solid. Formulas show which atoms are joined, and no multiple bonds.", "caveat": "In rev-vdW-DF2's tests of this slab with Cl, CO and an adatom, a finer k-mesh than the energies' moved an energy of adsorption by up to 0.02 eV (0.9%), a wider cell (where the site was the same) by 0.02 eV (0.9%), and more held layers by 0.02 eV (1.2%), where the percentages are of those energies' mean size.", "series": ["Thermal ALD on RuAl(100) with Al(N(CH3)2)3 and then H2, in which the metal's precursor changes", "Thermal ALD on RuAl(100) from Ru(EtCp)2, in which the co-reactant changes", "Thermal ALD from Ru(EtCp)2 and Al(N(CH3)2)3 and then H2, in which the film or its face changes"], "conditions": "Ru(EtCp)2 at 10 Pa for 2 s, then Al(N(CH3)2)3 at 100 Pa for 10 s, then H2 at 100 Pa for 10 s, each followed by 5 s in vacuum. Single Al(N(CH3)2)3 units are in equilibrium with larger molecules, which are taken to land as such units with no barrier.", "method": {"slab": "The slab was cut from the crystal at rev-vdW-DF2's lattice (a = 2.993 Å), and is 8.8 Å thick, with its lowest 57% of atoms held and Al outermost. In rev-vdW-DF2 it had the lowest surface energy of 8 endings of 5 low-index faces that aren't polar, each in its smallest cell, at chemical potentials midway between those of the film's equilibria with its two neighbouring solids.", "dft": "Plane-wave PAW DFT in our DFT code. Each adsorbed fragment and each step was calculated alone on a slab about 11 to 14 Å wide. Learned potentials proposed poses and paths, and rev-vdW-DF2 gave the structures and the adsorbates' harmonic vibrations. r²SCAN+rVV10, optB88-vdW and RPBE are single points on those. optB88-vdW is close kin to rev-vdW-DF2, so their agreement shows little. RPBE has no dispersion, and can leave a molecule unbound on those structures, which acts as a false barrier to its landing, so its kinetics means little for bulky precursors.", "network": "The steps were listed by rule: the loss of each ligand, the scissions of small fragments, chosen transfers of H and of ligands, and the ways to volatile products. A step outside that list may be faster. A metal complex or silane that any of our cycles doses is taken only in the pose in which it lands, even where a step makes it on the face. Some have a form that is lower by 0.2 to about 2 eV, so such a step can be far too slow. A larger ligand breaks down only by the one or two routes that a rough search with the learned potential PET-MAD found easiest, and takes H in one order. That choice matters: for one Ru precursor, adding other cycles' carbon fragments cut the growth 7 to 600 times, and the precursor's own deposition thousands of times. The co-reactant by itself runs on all this cycle's steps, which depend on the precursor's ligands, so its own deposit, and whether growth counts as self-limited, can differ greatly between cycles on one face.", "rates": "Harmonic transition-state theory, on the adsorbates' own modes less a saddle's lowest, with those under 50 cm⁻¹ raised to that, and ideal gases with their full entropy. There's no tunnelling, and equivalent paths count once. Diffusion and a molecule's landing in its adsorbed state are assumed to have no barrier. An atom joins or leaves a solid, with no barrier, as a bare adatom. On a flat face a lone one usually lies well above the solid, so the last ligand may leave more easily at a real step or island. A metal atom can also do so with one of the face's O, as at a kink, and in a further run with one halogen. Either can give etching, which may or may not be real. Where DFT's layers of a compound film's own elements, or of Al or Zn, gather into islands, atoms also pass straight between those and the solids, which can speed etching as well as growth, though a step's values are a lone adatom's. Other atoms first have to leave theirs.", "simulation": "Our own mean-field rate equations, with 15 sites a nm² and nothing fitted to measurements, ran from the clean face for up to 100 cycles. Residues can go on building up for thousands, so even a growth that isn't marked as still changing may later fall, or stop. By-products never return, one with a metal, Si or B but no C or H leaves no faster than its vapour pressure in that functional allows (where it isn't also a reactant, and the calculated solids and 100 Pa of O2 can make it up; RPBE's is often many powers of ten above the others', and can give false etching), and the face keeps its structure. In a cycle, residues stay on top and block the face, and a solid that their chemical potentials favour is only noted. The precursor was also run by itself, on the steps that all its cycles on this face share, and once more with its metal's carbides, nitrides, oxides and phosphides free to grow and one atomic layer of the film within reach. Any carbon of its own can also become graphite, with no barrier, in a third such run, and in no other. In those three its own O, and its N except on a nitride, are crowded as its other fragments are. No other solid has a surface of its own, so the model can miss the growth of an oxide that ends a real window. The cycles ended sooner only where they repeated exactly, or were very slow to integrate. Any others are marked as still changing if their deposit varied by over 5% plus 0.005 atoms a nm² in the last 30, unless they swing. A swing's mean can depend on the time steps. The metal and each calculated compound of the film's two elements can grow, with no barrier to nucleation or to mixing, though a bare metal atom reaches a compound only through its pure solid, and one atomic layer of the earlier film can react in each cycle, or in the whole of a reactant's run by itself. Many windows rest on that depth. Bare foreign adatoms that are under 1e-20 a site name no solid, unless the face also holds islands of them, or bare carbon chains.", "crowding": "A fragment's binding weakens as in DFT's layers of it, or of one with the same two or more atoms other than H, and steeply beyond the densest, which a small cell can make too sharp for a large ligand. Any other, and NH3, is raised by the layer's spreading pressure times its van der Waals footprint, and if it's volatile by at most its binding. Any attraction in DFT's layers is left out, unless single atoms gather into islands. A gas with a calculated vapour pressure counts as volatile above 1e-4 Pa, a sharp switch that can itself start or stop the growth. Only this cycle's own layers lend their curves, so another cycle on this face may crowd the same fragment differently. A molecule that may lie on top of the layer takes almost no room, so one that evaporates slowly can pile up past a layer. A metal complex's saddle is raised as its reactants are, and any other by the mean of its two sides. There are no hydrogen bonds between unlike species, so NH3 and H2O are hindered too much. In 5678 of our rev-vdW-DF2 calculations of a fragment or a saddle in a layer of another, made after this rule was chosen, the mean rise was 0.52 eV, and 0.80 eV by this rule, whose mean error was 0.50 eV (77% of the rises' mean size). 40% of those layers were of O, CO, Cl or F, and 75% on pure metals. A full layer can jam, since a step's products need their whole size in it, which can give a false lack of growth. Growth can be very sensitive to those sizes: making one residue 7% smaller cut one cycle's a hundredfold, and giving fragments that differ only in H their own sizes, in place of one, moved some onsets by over 200 K, in several functionals alike. The model also assumes that H crowds only H, that bare metal atoms crowd only each other, that a co-reactant's own O, N, halogen, Si, B, Al or Zn species crowd only each other (but for O beside a halide or oxide precursor), and that all the rest crowd each other. In DFT's layers those groups do crowd each other. The assumption stands in for a real layer's defects and for reactions on top of it, so the groups' amounts can add up to more than a real face holds. One further run has a single group. Where a layer was calculated in two cells, and its lone fragment binds more strongly in the wider one than in the narrower, that gain is left out, as is any smaller repulsion."}, "checks_against_measurements": ["This model missed our pass mark against published processes (70% of each outcome right, and temperatures within 50 K, better than guessing their median and 75% in order). So did an earlier version, whose cases guided its changes. It ran at its own doses, on flat faces, and is fitted to no case, but wasn't built blind to any. Growth counted, self-limited or not, at any temperature that the paper tried, unless one foreign solid stayed favoured. The figures are rev-vdW-DF2's. Its new cases are too few for a pass. Of 6 processes that grew the metal, it grew it in 3, but all of those are just old cases with one more dose. In 6 that grew an oxide or a nitride, it grew no metal, but nothing else either. For 7 precursors, its temperatures of decomposition were a mean 219 K from the published ones (42% of the absolute temperature; +162 K with its sign), or 120 K (23%; +40 K) if their carbon can become graphite, against 85 K for guessing their median. Many of the published ones are only upper bounds, and one is disputed. On the old cases, which are no test of the changes, it grew the metal in 19 of the 24 that did (RPBE in 4, and rev-vdW-DF2 in 2 if every adsorbate crowds every other), and wrongly in 3 of the 11 that didn't. It was off by 78 K (16%; +58 K) in 18 lowest reported temperatures of growth, against 47 K for guessing, and by 267 K (50%; +255 K) in 8 of decomposition, or 126 K (24%; +37 K) with graphite, against 86 K. Temperatures outside 50 to 650 °C count as those ends, and without graphite 9 of the 15 precursors didn't decompose below 650 °C. Most of the processes that grew the metal burn the ligands of Ru, Rh or Ir, and none confirms the model's growth from a chloride, or of a silicide or an aluminide.", "Against the tabulated enthalpies of 26 whole reactions of 12 precursors (halides, carbonyls and RuO₄), for each molecule of precursor, the mean absolute error was 1.57 eV (47% of the mean size) in rev-vdW-DF2, 1.59 (47%) in r²SCAN+rVV10, 1.94 (57%) in optB88-vdW and 1.76 (52%) in RPBE. Every one was too far uphill in every method, so the methods' spread doesn't show this error. VASP repeated three of them in all but RPBE, and was a further 0.05 to 0.36 eV uphill (2% to 13% of the error). In rev-vdW-DF2, 93 differences between them of over 0.3 eV (5.1 on average) were 15% off, and 95% had the right sign. So rev-vdW-DF2 missed our pass mark (0.5 eV and 15%). For 3 that burn two precursors' ligands, the mean absolute error was 5.53 eV (8.9% of the mean size) in rev-vdW-DF2, 4.46 (7.1%) in r²SCAN+rVV10, 5.67 (9.1%) in optB88-vdW and 4.88 (7.8%) in RPBE. So rev-vdW-DF2 missed our pass mark (the same).", "Against 15 barriers of small molecules on Ru, Rh, Ir and NiAl, derived from measurements (three are those of functionals that match molecular beams, one of them RPBE), the mean absolute error was 0.41 eV (46% of the mean size) in rev-vdW-DF2, 0.50 (55%) in r²SCAN+rVV10, 0.35 (39%) in optB88-vdW and 0.16 (18%) in RPBE. On average rev-vdW-DF2 put the 7 from the gas 0.56 eV (77%) too low, the 5 splittings on the surface 0.29 eV (31%) too low and the 3 recombinations 0.28 eV (22%) too high. In rev-vdW-DF2, 29 differences between them of over 0.2 eV (0.87 on average) were 58% off, and 86% had the right sign. So rev-vdW-DF2 missed our pass mark (0.2 eV and 25%, with differences under 50% off and 85% right in sign). RPBE met it. Trends between faces are barely tested. No measured case had a halogen, a precursor or a large ligand, or was on Mo or a silicide.", "Against 9 binding energies of H, O and small molecules on Ru, Rh and Ir, derived from measurements, the mean absolute error was 0.33 eV (29% of the mean size) in rev-vdW-DF2, 0.49 (43%) in r²SCAN+rVV10, 0.33 (29%) in optB88-vdW and 0.29 (25%) in RPBE. In rev-vdW-DF2, all of them were too strong. RPBE's error is mostly that of NH₃ and two alkanes, which it binds too weakly or not at all. In rev-vdW-DF2, 7 differences between them of over 0.2 eV (0.61 on average) were 25% off, and 100% had the right sign. So rev-vdW-DF2 missed our pass mark (0.2 eV and 25%, with differences under 50% off and 85% right in sign). Trends between faces are barely tested. No measured case had a halogen, a precursor or a large ligand, or was on Mo or a compound."], "this_network": {"fragments": 81, "steps": {"with a saddle": 116, "with no saddle on their lowest proposed path": 1, "with an estimated top": 1, "left out for want of a value": 1}, "layers": 15, "left_out": ["Ru(EtCp)2* → Ru(EtCp)* + (EtCp)*"]}, "how_steps_are_given": "Each functional's list is the reaction energy and the barrier (electronic, in eV), and log10 of the rate constant per second at 200, 300 and 400 °C. All are for the bare face, and count from reactants that lie apart, so crowding changes them. A rate is the constant times each reactant's coverage, and a landing's is for one site at its dose's pressure. The bonds and the prefactor are rev-vdW-DF2's, and the prefactor goes with the electronic barrier at 300 °C. The lists of fastest steps rank only scissions, chosen transfers and desorption, and not additions or most other reverse steps, which may be faster.", "cycle": {"simulation": "rev-vdW-DF2's at 400 °C", "outcome": "the cycles deposit an excess of the co-reactant's metal, with solid C favoured", "route": "A closed route for one unit of film, which doesn't run at any useful rate. It's pieced together from the commonest steps in any of that simulation's cycles, with a preference for taking up a co-reactant and for ordinary by-products. On balance this route takes up no H2.", "net": {"reaction": "Ru(EtCp)2(g) + 1/2 [Al(N(CH3)2)3]2(g) → RuAl(s) + 2 cyclo[C(CHCH3)CHCHCHCH](g) + 3 CH3NCH2(g) + 5/2 H2(g)", "electronic energy, and free energy at 200, 300 and 400 °C with each gas at 1 bar, in eV": {"rev-vdW-DF2": [6.47, 0.99, 0.03, -0.94], "r²SCAN+rVV10": [7.24, 1.76, 0.8, -0.16], "optB88-vdW": [6.55, 1.07, 0.11, -0.85], "RPBE": [4.73, -0.75, -1.71, -2.68]}, "agreement": "The functionals disagree on the sign at 300 °C, where they differ by up to 2.51 eV, or 379% of its mean size.", "by_other_methods": {"about": "Enthalpy at 298 K, partly from measurement. The gases and the solid's free atoms are in each method, in Gaussians, with rev-vdW-DF2's vibrations. The atoms condense by their elements' measured enthalpies of sublimation (CRC Handbook, 2000), and a compound forms from its elements in rev-vdW-DF2. It has no spin–orbit coupling, whose lowering of a heavy atom would put deposition further downhill. No rate or simulation uses it. Against the tabulated enthalpies of 12 reductions of gaseous halides and oxides by H₂, the mean absolute error was 0.46 eV (20% of the mean size) in ωB97M-V, 0.55 (23%) in ωB97M(2) and 0.35 (15%) in CCSD(T). So ωB97M-V missed our pass mark (0.5 eV and 15%). On the 26 reactions by which the slabs' methods were checked, the mean absolute error was 0.72 eV (21% of the mean size) in ωB97M-V, 0.85 (25%) in ωB97M(2) and 0.32 (9.4%) in CCSD(T). On the 3 that burn ligands, the mean absolute error was 1.68 eV (2.7% of the mean size) in ωB97M-V, 1.68 (2.7%) in ωB97M(2) and 0.32 (2.1%) in CCSD(T) (on the 1 that gave a value). No scored case had Rh or Ir.", "enthalpy_at_25_°C_eV": {"ωB97M-V": 6.6, "ωB97M(2)": 7.24}}}, "doses": [{"dose": "Ru(EtCp)2", "sum": "Al(s) + Ru(EtCp)2(g) → RuAl(s) + 2 cyclo[C(CHC)CCCHCH]* + 5/2 H2(g) + 7 H*", "steps": [{"step": "Ru(EtCp)2(g) → Ru(EtCp)2*", "rev-vdW-DF2": [-0.75, 0.0, 3.7, 3.6, 3.6], "r²SCAN+rVV10": [-0.79, 0.0, 3.7, 3.6, 3.6], "optB88-vdW": [-0.88, 0.0, 3.7, 3.6, 3.6], "RPBE": [0.29, 0.29, -4.5, -3.7, -3.2]}, {"step": "Ru(EtCp)2* → Ru(cyclo[C(CHCH3)CHCHCHCH])(EtCp)* + H*", "rev-vdW-DF2": [-0.96, 1.5, 3.5, 4.8], "r²SCAN+rVV10": [-0.6, 1.23, 1.1, 3.1, 4.5], "optB88-vdW": [-1.05, 1.27, 0.6, 2.7, 4.2], "RPBE": [-0.08, 1.53, -2.2, 0.4, 2.2], "bonds_at_the_saddle": "C–H 1.54 Å", "log10_prefactor": 13.9}, {"step": "Ru(cyclo[C(CHCH3)CHCHCHCH])(EtCp)* → Ru(EtCp)* + cyclo[C(CHCH3)CHCHCHCH]*", "rev-vdW-DF2": [-1.21, 0.12, 11.4, 11.6, 11.7], "r²SCAN+rVV10": [-1.1, 0.21, 10.4, 10.8, 11.1], "optB88-vdW": [-1.26, 0.08, 11.8, 11.9, 12.0], "RPBE": [-1.49, 0.02, 12.4, 12.4, 12.5], "bonds_at_the_saddle": "Ru–C 3.07 Å", "log10_prefactor": 12.6}, {"step": "Ru(EtCp)* → Ru(cyclo[C(CHCH3)CHCHCHCH])* + H*", "rev-vdW-DF2": [0.64, 1.23, 1.4, 3.4, 4.8], "r²SCAN+rVV10": [0.91, 1.41, -0.5, 1.8, 3.5], "optB88-vdW": [0.56, 1.9, 3.8, 5.2], "RPBE": [0.78, 1.3, 0.6, 2.8, 4.3], "bonds_at_the_saddle": "C–H 1.89 Å", "log10_prefactor": 14.2}, {"step": "Ru(cyclo[C(CHCH3)CHCHCHCH])* → Ru* + cyclo[C(CHCH3)CHCHCHCH]*", "note": "Its top is the highest of several saddles.", "rev-vdW-DF2": [0.58, 1.15, 1.3, 3.4, 4.8], "r²SCAN+rVV10": [0.78, 1.31, -0.4, 2.0, 3.7], "optB88-vdW": [0.46, 1.05, 2.4, 4.3, 5.6], "RPBE": [0.53, 1.2, 0.8, 2.9, 4.5], "bonds_at_the_saddle": "Ru–C 2.34 Å", "log10_prefactor": 13.5}, {"step": "cyclo[C(CHCH3)CHCHCHCH]* → cyclo[C(CHCH2)CHCHCHCH]* + H*", "times": "2", "rev-vdW-DF2": [0.49, 1.31, 0.6, 2.8, 4.4], "r²SCAN+rVV10": [0.76, 1.45, -0.8, 1.6, 3.4], "optB88-vdW": [0.41, 1.27, 1.0, 3.2, 4.7], "RPBE": [0.48, 1.29, 0.9, 3.0, 4.6], "bonds_at_the_saddle": "C–H 1.92 Å", "log10_prefactor": 14.4}, {"step": "cyclo[C(CHCH2)CHCHCHCH]* → cyclo[C(CHCH)CHCHCHCH]* + H*", "times": "2", "rev-vdW-DF2": [0.7, 1.33, 0.7, 2.9, 4.5], "r²SCAN+rVV10": [0.77, 1.25, 1.6, 3.7, 5.1], "optB88-vdW": [0.63, 1.42, -0.3, 2.1, 3.8], "RPBE": [0.6, 1.48, -0.9, 1.6, 3.4], "bonds_at_the_saddle": "C–H 1.59 Å", "log10_prefactor": 14.6}, {"step": "cyclo[C(CHCH)CHCHCHCH]* → cyclo[C(CHC)CHCHCHCH]* + H*", "times": "2", "rev-vdW-DF2": [0.78, 1.01, 3.5, 5.1, 6.3], "r²SCAN+rVV10": [0.87, 1.06, 3.0, 4.7, 5.9], "optB88-vdW": [0.79, 1.07, 2.8, 4.6, 5.8], "RPBE": [0.91, 1.23, 1.1, 3.1, 4.5], "bonds_at_the_saddle": "C–H 1.82 Å", "log10_prefactor": 14.0}, {"step": "cyclo[C(CHC)CHCHCHCH]* → cyclo[C(CHC)CCHCHCH]* + H*", "times": "2", "rev-vdW-DF2": [0.42, 1.48, -2.3, 0.2, 2.0], "r²SCAN+rVV10": [0.62, 1.52, -2.7, -0.1, 1.8], "optB88-vdW": [0.33, 1.5, -2.5, 0.1, 1.9], "RPBE": [0.41, 1.41, -1.6, 0.9, 2.6], "bonds_at_the_saddle": "C–H 1.25 Å", "log10_prefactor": 13.3}, {"step": "cyclo[C(CHC)CCHCHCH]* → cyclo[C(CHC)CCCHCH]* + H*", "times": "2", "rev-vdW-DF2": [0.33, 1.53, -0.8, 1.8, 3.6], "r²SCAN+rVV10": [0.39, 1.42, 0.4, 2.8, 4.5], "optB88-vdW": [0.32, 1.73, -2.9, 0.1, 2.2], "RPBE": [0.44, 1.63, -1.8, 1.0, 2.9], "bonds_at_the_saddle": "C–H 1.56 Å", "log10_prefactor": 15.2}, {"step": "Al(s) → Al*", "reaction_energy_eV": {"rev-vdW-DF2": 0.77, "r²SCAN+rVV10": 1.05, "optB88-vdW": 0.68, "RPBE": 0.73}}, {"step": "2 H* → H2*", "times": "5/2", "rev-vdW-DF2": [0.34, 1.19, 0.7, 2.8, 4.3], "r²SCAN+rVV10": [0.15, 1.0, 2.8, 4.5, 5.8], "optB88-vdW": [0.44, 1.35, -1.0, 1.4, 3.2], "RPBE": [0.33, 1.31, -0.6, 1.8, 3.5], "bonds_at_the_saddle": "H–H 1.11 Å", "log10_prefactor": 13.3}, {"step": "H2* → H2(g)", "times": "5/2", "rev-vdW-DF2": [0.05, 0.05, 11.7, 11.7, 11.6], "r²SCAN+rVV10": [0.04, 0.04, 11.8, 11.7, 11.6], "optB88-vdW": [0.06, 0.06, 11.6, 11.6, 11.5], "RPBE": [-0.01, 0.0, 12.3, 12.1, 12.0], "log10_prefactor": 12.1}, {"step": "Ru* → Ru(s)", "reaction_energy_eV": {"rev-vdW-DF2": -1.54, "r²SCAN+rVV10": -1.83, "optB88-vdW": -1.37, "RPBE": -1.11}}, {"step": "Ru(s) + Al* → RuAl(s)", "reaction_energy_eV": {"rev-vdW-DF2": -2.03, "r²SCAN+rVV10": -2.45, "optB88-vdW": -1.98, "RPBE": -2.0}}]}, {"dose": "Al(N(CH3)2)3", "sum": "1/2 [Al(N(CH3)2)3]2(g) + 2 cyclo[C(CHC)CCCHCH]* + 7 H* → Al(s) + 2 cyclo[C(CHCH3)CHCHCHCH](g) + 3 CH3NCH2(g)", "steps": [{"step": "[Al(N(CH3)2)3]2(g) → 2 Al(N(CH3)2)3*", "times": "1/2", "rev-vdW-DF2": [-4.02, 0.0, 4.7, 4.6, 4.3], "r²SCAN+rVV10": [-4.12, 0.0, 4.7, 4.6, 4.5], "optB88-vdW": [-4.07, 0.0, 4.7, 4.6, 4.5], "RPBE": [-1.45, 0.0, -0.3, -1.7, -2.7]}, {"step": "Al(N(CH3)2)3* → Al(N(CH3)2)2* + N(CH3)2*", "rev-vdW-DF2": [0.3, 0.8, 5.1, 6.5, 7.5], "r²SCAN+rVV10": [0.52, 0.93, 3.7, 5.4, 6.6], "optB88-vdW": [0.36, 0.78, 5.2, 6.6, 7.6], "RPBE": [0.12, 0.64, 6.7, 7.9, 8.7], "bonds_at_the_saddle": "Al–N 3.14 Å", "log10_prefactor": 13.5}, {"step": "Al(N(CH3)2)2* → Al(N(CH3)2)* + N(CH3)2*", "rev-vdW-DF2": [0.53, 0.94, 3.6, 5.3, 6.5], "r²SCAN+rVV10": [0.81, 1.16, 1.3, 3.4, 4.9], "optB88-vdW": [0.52, 0.92, 3.8, 5.5, 6.6], "RPBE": [0.42, 0.98, 3.2, 5.0, 6.2], "bonds_at_the_saddle": "Al–N 3.14 Å", "log10_prefactor": 13.6}, {"step": "Al(N(CH3)2)* → Al* + N(CH3)2*", "rev-vdW-DF2": [0.43, 0.9, 4.3, 5.9, 7.0], "r²SCAN+rVV10": [0.58, 1.13, 1.7, 3.8, 5.2], "optB88-vdW": [0.41, 0.83, 5.0, 6.5, 7.5], "RPBE": [0.29, 0.84, 4.9, 6.4, 7.4], "bonds_at_the_saddle": "Al–N 3.46 Å", "log10_prefactor": 13.7}, {"step": "N(CH3)2* → CH3NCH2* + H*", "times": "3", "rev-vdW-DF2": [0.45, 2.4, 4.3, 5.7], "r²SCAN+rVV10": [0.68, 1.28, 1.3, 3.5, 5.0], "optB88-vdW": [0.35, 1.17, 2.5, 4.5, 5.8], "RPBE": [0.45, 1.16, 2.6, 4.5, 5.9], "bonds_at_the_saddle": "C–H 1.85 Å", "log10_prefactor": 14.7}, {"step": "cyclo[C(CHC)CCCHCH]* + H* → cyclo[C(CHC)CCHCHCH]*", "times": "2", "rev-vdW-DF2": [-0.33, 1.2, 1.3, 3.5, 5.0], "r²SCAN+rVV10": [-0.39, 1.03, 3.1, 5.0, 6.3], "optB88-vdW": [-0.32, 1.41, -1.0, 1.6, 3.5], "RPBE": [-0.44, 1.19, 1.4, 3.6, 5.1], "bonds_at_the_saddle": "C–H 1.56 Å", "log10_prefactor": 14.0}, {"step": "cyclo[C(CHC)CCHCHCH]* + H* → cyclo[C(CHC)CHCHCHCH]*", "times": "2", "rev-vdW-DF2": [-0.42, 1.06, 1.2, 3.2, 4.6], "r²SCAN+rVV10": [-0.62, 0.9, 2.8, 4.5, 5.7], "optB88-vdW": [-0.33, 1.17, -0.1, 2.1, 3.7], "RPBE": [-0.41, 1.0, 1.8, 3.7, 5.0], "bonds_at_the_saddle": "C–H 1.25 Å", "log10_prefactor": 12.5}, {"step": "cyclo[C(CHC)CHCHCHCH]* + H* → cyclo[C(CHCH)CHCHCHCH]*", "times": "2", "rev-vdW-DF2": [-0.78, 0.22, 10.6, 10.9, 11.2], "r²SCAN+rVV10": [-0.87, 0.19, 10.9, 11.2, 11.4], "optB88-vdW": [-0.79, 0.28, 10.0, 10.4, 10.8], "RPBE": [-0.91, 0.33, 9.4, 10.0, 10.4], "bonds_at_the_saddle": "C–H 1.82 Å", "log10_prefactor": 12.9}, {"step": "cyclo[C(CHCH)CHCHCHCH]* + H* → cyclo[C(CHCH2)CHCHCHCH]*", "times": "2", "rev-vdW-DF2": [-0.7, 0.63, 6.4, 7.5, 8.3], "r²SCAN+rVV10": [-0.77, 0.48, 8.1, 8.9, 9.4], "optB88-vdW": [-0.63, 0.79, 4.8, 6.1, 7.1], "RPBE": [-0.6, 0.87, 3.9, 5.4, 6.5], "bonds_at_the_saddle": "C–H 1.59 Å", "log10_prefactor": 13.1}, {"step": "cyclo[C(CHCH2)CHCHCHCH]* + H* → cyclo[C(CHCH3)CHCHCHCH]*", "times": "2", "rev-vdW-DF2": [-0.49, 0.82, 4.8, 6.4, 7.5], "r²SCAN+rVV10": [-0.76, 0.69, 6.2, 7.5, 8.5], "optB88-vdW": [-0.41, 0.87, 4.3, 6.0, 7.2], "RPBE": [-0.48, 0.81, 4.9, 6.5, 7.6], "bonds_at_the_saddle": "C–H 1.92 Å", "log10_prefactor": 13.6}, {"step": "cyclo[C(CHCH3)CHCHCHCH]* → cyclo[C(CHCH3)CHCHCHCH](g)", "times": "2", "rev-vdW-DF2": [2.64, 2.64, -9.2, -4.4, -1.0], "r²SCAN+rVV10": [2.63, 2.63, -9.1, -4.3, -0.9], "optB88-vdW": [2.68, 2.68, -9.6, -4.7, -1.3], "RPBE": [1.41, 1.41, 3.9, 6.5, 8.2], "log10_prefactor": 18.9}, {"step": "CH3NCH2* → CH3NCH2(g)", "times": "3", "rev-vdW-DF2": [1.63, 1.63, 1.0, 3.9, 5.9], "r²SCAN+rVV10": [1.56, 1.56, 1.7, 4.5, 6.4], "optB88-vdW": [1.72, 1.72, 0.0, 3.1, 5.2], "RPBE": [0.91, 0.91, 8.7, 10.2, 11.3], "log10_prefactor": 18.2}, {"step": "Al* → Al(s)", "reaction_energy_eV": {"rev-vdW-DF2": -0.77, "r²SCAN+rVV10": -1.05, "optB88-vdW": -0.68, "RPBE": -0.73}}]}]}, "competing_reactions": {"fastest_steps_of_each_reactant_and_ligand": {"Ru(EtCp)2*": [{"step": "Ru(EtCp)2* → Ru(EtCp)2(g)", "rev-vdW-DF2": [0.75, 0.75, 10.1, 11.3, 12.2], "r²SCAN+rVV10": [0.79, 0.79, 9.7, 11.0, 11.8], "optB88-vdW": [0.88, 0.88, 8.7, 10.2, 11.2], "RPBE": [-0.29, 0.0, 13.0, 13.1, 13.1], "log10_prefactor": 17.9}, {"step": "Ru(EtCp)2* → Ru(cyclo[C(CHCH3)CHCHCHCH])(EtCp)* + H*", "values": "as above"}, {"step": "Ru(EtCp)2* + H* → Ru(EtCp)* + EtCpH*", "note": "Its top isn't a converged saddle, but is held where a learned potential's was.", "rev-vdW-DF2": [-1.8, -10.3, -6.3, -3.5], "r²SCAN+rVV10": [-1.56, 2.4, -11.6, -7.4, -4.5], "optB88-vdW": [-1.84, 2.31, -10.6, -6.6, -3.8], "RPBE": [-1.22, 2.72, -15.0, -10.2, -6.9], "log10_prefactor": 13.7}], "Al(N(CH3)2)3*": [{"step": "Al(N(CH3)2)3* → Al(N(CH3)2)2* + N(CH3)2*", "values": "as above"}, {"step": "Al(N(CH3)2)3* → Al(N(CH3)2)3(g)", "rev-vdW-DF2": [2.96, 2.96, -10.9, -5.5, -1.8], "r²SCAN+rVV10": [3.12, 3.12, -12.6, -6.9, -3.0], "optB88-vdW": [3.05, 3.05, -11.9, -6.4, -2.5], "RPBE": [1.15, 1.15, 8.4, 10.4, 11.7], "log10_prefactor": 20.5}], "H2*": [{"step": "H2* → H2(g)", "values": "as above"}, {"step": "H2* → 2 H*", "rev-vdW-DF2": [-0.34, 0.86, 1.5, 2.9, 3.9], "r²SCAN+rVV10": [-0.15, 0.84, 1.6, 3.0, 4.0], "optB88-vdW": [-0.44, 0.91, 0.9, 2.4, 3.4], "RPBE": [-0.33, 0.98, 0.2, 1.8, 3.0], "bonds_at_the_saddle": "H–H 1.11 Å", "log10_prefactor": 10.4}], "(EtCp)*": [{"step": "(EtCp)* → cyclo[C(CHCH3)CHCHCHCH]* + H*", "rev-vdW-DF2": [-0.32, 1.01, 3.4, 4.9, 6.0], "r²SCAN+rVV10": [-0.14, 1.04, 3.0, 4.6, 5.8], "optB88-vdW": [-0.37, 1.08, 2.5, 4.2, 5.4], "RPBE": [-0.14, 1.28, 0.4, 2.5, 4.0], "bonds_at_the_saddle": "C–H 1.58 Å", "log10_prefactor": 13.8}], "N(CH3)2*": [{"step": "N(CH3)2* → CH3NCH2* + H*", "values": "as above"}]}, "the_precursor_alone": {"about": "One dose and purge of the precursor on the clean face at 400 °C, in rev-vdW-DF2's simulation.", "gases_given_off_less_taken_up_per_nm2": {"H2(g)": 0.024, "C2H2(g)": 0.007, "Ru(EtCp)2(g)": -0.0055}, "left_on_each_nm2": {}, "one_of_its_routes": "Ru(EtCp)2(g) → Ru(s) + 2 cyclo[CCCHCHCH]* + 2 C2H2(g) + 4 H2(g)", "steps": [{"step": "Ru(EtCp)2(g) → Ru(EtCp)2*", "values": "as above"}, {"step": "Ru(EtCp)2* → Ru(cyclo[C(CHCH3)CHCHCHCH])(EtCp)* + H*", "values": "as above"}, {"step": "Ru(cyclo[C(CHCH3)CHCHCHCH])(EtCp)* → Ru(EtCp)* + cyclo[C(CHCH3)CHCHCHCH]*", "values": "as above"}, {"step": "Ru(EtCp)* → Ru(cyclo[C(CHCH3)CHCHCHCH])* + H*", "values": "as above"}, {"step": "Ru(cyclo[C(CHCH3)CHCHCHCH])* → Ru* + cyclo[C(CHCH3)CHCHCHCH]*", "values": "as above"}, {"step": "cyclo[C(CHCH3)CHCHCHCH]* → cyclo[C(CHCH2)CHCHCHCH]* + H*", "times": "2", "values": "as above"}, {"step": "cyclo[C(CHCH2)CHCHCHCH]* → cyclo[C(CHCH)CHCHCHCH]* + H*", "times": "2", "values": "as above"}, {"step": "cyclo[C(CHCH)CHCHCHCH]* → cyclo[C(CHC)CHCHCHCH]* + H*", "times": "2", "values": "as above"}, {"step": "cyclo[C(CHC)CHCHCHCH]* → cyclo[C(CHC)CCHCHCH]* + H*", "times": "2", "values": "as above"}, {"step": "cyclo[C(CHC)CCHCHCH]* → cyclo[CCCHCHCH]* + CHC*", "times": "2", "rev-vdW-DF2": [0.14, 1.32, -0.2, 2.2, 3.9], "r²SCAN+rVV10": [0.14, 1.21, 1.0, 3.2, 4.7], "optB88-vdW": [0.12, 1.36, -0.7, 1.8, 3.5], "RPBE": [0.11, 1.47, -1.8, 0.8, 2.7], "bonds_at_the_saddle": "C–C 2.10 Å", "log10_prefactor": 13.8}, {"step": "CHC* + H* → C2H2*", "times": "2", "rev-vdW-DF2": [-0.5, 0.52, 7.7, 8.7, 9.4], "r²SCAN+rVV10": [-0.53, 0.35, 9.5, 10.1, 10.6], "optB88-vdW": [-0.55, 0.61, 6.7, 7.8, 8.6], "RPBE": [-0.64, 0.63, 6.5, 7.7, 8.5], "bonds_at_the_saddle": "C–H 1.79 Å", "log10_prefactor": 13.2}, {"step": "C2H2* → C2H2(g)", "times": "2", "rev-vdW-DF2": [1.75, 1.75, -1.6, 1.5, 3.7], "r²SCAN+rVV10": [1.64, 1.64, -0.4, 2.5, 4.6], "optB88-vdW": [1.84, 1.84, -2.5, 0.8, 3.1], "RPBE": [1.39, 1.39, 2.2, 4.7, 6.4], "log10_prefactor": 17.0}, {"step": "2 H* → H2*", "times": "4", "values": "as above"}, {"step": "H2* → H2(g)", "times": "4", "values": "as above"}, {"step": "Ru* → Ru(s)", "values": "as above"}]}, "by_thermodynamics": {"about": "Each reactant's most favourable overall reaction by itself or with the film, whatever its rate, among the calculated solids and this network's gases, by rev-vdW-DF2's free energy at 300 °C.", "Ru(EtCp)2": {"reaction": "Ru(EtCp)2(g) → Ru(s) + 19/2 C(s) + 9/2 CH4(g)", "electronic energy, and free energy at 200, 300 and 400 °C with each gas at 1 bar, in eV": {"rev-vdW-DF2": [-4.77, -7.06, -7.48, -7.89], "r²SCAN+rVV10": [-4.83, -7.13, -7.55, -7.95], "optB88-vdW": [-4.96, -7.26, -7.68, -8.08], "RPBE": [-3.83, -6.12, -6.54, -6.95]}, "agreement": "The functionals agree on the sign at 300 °C, where they differ by up to 1.14 eV, or 16% of its mean size."}, "Al(N(CH3)2)3": {"reaction": "4 RuAl(s) + [Al(N(CH3)2)3]2(g) → 6 AlN(s) + 4 Ru(s) + 3 C(s) + 9 CH4(g)", "electronic energy, and free energy at 200, 300 and 400 °C with each gas at 1 bar, in eV": {"rev-vdW-DF2": [-13.65, -18.98, -19.92, -20.84], "r²SCAN+rVV10": [-14.42, -19.75, -20.69, -21.61], "optB88-vdW": [-14.43, -19.76, -20.7, -21.62], "RPBE": [-12.83, -18.16, -19.1, -20.02]}, "agreement": "The functionals agree on the sign at 300 °C, where they differ by up to 1.60 eV, or 8% of its mean size."}, "H2": "none"}, "decomposition_in_the_gas": {"method": "Single points in Gaussian bases in our DFT code, on PBE0-D3(BJ) structures, for the single steps that a search with the learned potential OrbMol-v2 found likeliest. Saddles have transition-state theory's rates, and bonds that break without one a ceiling, from rejoining at every collision. The rates are for 10 Pa of the vapour in 100 Pa of N2, and are forward ones alone, so less is lost where the products rejoin. Surfaces, chains and routes of several steps aren't counted, and can be far faster. Against 5 measured rates of silanes' and aluminium alkyls' eliminations at high pressure, the rates were off by a mean factor of 18.1 in ωB97M-V, 19.8 in PBE0-D3(BJ) and 86.0 in r²SCAN-D4. As free-energy barriers, in ωB97M-V, 8 differences between them of over 0.2 eV (0.68 on average) were 29% off, and 100% had the right sign. So ωB97M-V missed our pass mark (tenfold, with differences under 50% off and 85% right in sign). No transition metal's rate was checked, nor the slowing at low pressure. These rates aren't in the simulation.", "Ru(EtCp)2": {"fastest_at_400_°C": "Ru(EtCp)2 → Ru(cyclo[C(CH2)CHCHCHCH])(EtCp) + CH3", "log10 of a ceiling on the calculated channels' forward rate per second at 200, 300 and 400 °C": {"ωB97M-V": [-18.3, -11.7, -7.0], "PBE0-D3(BJ)": [-16.8, -10.4, -5.9], "r²SCAN-D4": [-13.3, -7.5, -3.5], "ωB97M(2)": [-18.6, -11.9, -7.2], "CCSD(T)": [-17.8, -11.2, -6.6]}}, "Al(N(CH3)2)3": {"fastest_at_400_°C": "Al(N(CH3)2)3 → AlH(N(CH3)2)2 + CH3NCH2", "doubts": ["These are the rates of the route through single Al(N(CH3)2)3 alone, and neither the vapour's rate nor a ceiling on it: at 300 °C it's mostly oligomers, which may decompose far faster by themselves.", "Some of these results are doubtful; see the notes after them."], "log10 of the calculated channels' forward rate per second at 200, 300 and 400 °C": {"ωB97M-V": [-10.5, -5.0, -1.2], "PBE0-D3(BJ)": [-9.6, -4.3, -0.5], "r²SCAN-D4": [-8.3, -3.2, 0.4], "ωB97M(2)": [-10.5, -5.0, -1.2], "CCSD(T)": [-10.8, -5.3, -1.4]}, "notes_on_the_results": {"doubts": ["The splitting of Al2(N(CH3)2)6 isn't counted as decomposition. In ωB97M-V, under 0.1% of the formula units in 10 Pa are single Al(N(CH3)2)3 at 100 °C, and 16.8% at 400 °C. The total lacks their reactions with each other, and the oligomers' own channels."]}}, "H2": {"fastest_at_400_°C": "H2 → 2 H", "log10 of a ceiling on the calculated channels' forward rate per second at 200, 300 and 400 °C": {"ωB97M-V": [-39.8, -31.6, -25.8], "PBE0-D3(BJ)": [-38.0, -30.1, -24.5], "r²SCAN-D4": [-39.4, -31.3, -25.6], "ωB97M(2)": [-39.8, -31.6, -25.8], "CCSD(T)": [-40.2, -31.9, -26.1]}}}}, "simulated_growth": {"about": "Simulated every 25 °C. Growth is the metal's atoms a nm² in the last cycle, and counts from 0.15. It's unlimited, as in chemical vapour deposition, if it's over 30 or if a dose of the precursor by itself still deposits over a quarter as much after 200 to 1,900 s of it, on the shared steps, which lack any traps or routes that this cycle's add. That deposit may then still be changing, by tenfold or more. What one reactant deposits otherwise is named at about that share, and etching is a net loss of the metal. Such rates assume an endless supply of gas. Self-limited growth needn't be saturated, since the cycle may clear the residues that stop a reactant by itself. A window is where growth is self-limited, the metal's share of the deposit is within 9 at.% of the film's, the precursor doesn't go on depositing with its residues, and no foreign solid is named. One is named only if it's favoured at the end of every dose (in unlimited growth, of the precursor's), among the elements and the incomplete set of compounds, nearly all binary, that were calculated. The face also has to hold over one atom a nm² of each of its foreign elements, even if only in whole ligands, so a solid may be favoured within a window too. Of several, the one that gains most for each of its atoms is named, though another may be more stable. All four functionals put every checked deposition from a halide, a carbonyl or RuO4 too far uphill, by about half of its enthalpy's mean size, so a lack of growth, or etching, may be false even where they agree.", "doubt": "Its outcome depends on steps whose tops weren't found. The precursor's carbon has no sink in the model's main runs, so any that stays shuts the face, and limits the growth by assumption. A lack of deposition by the precursor alone, or a window's upper end, is therefore no sign that it's stable. In the other limit, if its carbon can also become graphite with no barrier, which may be too easy, the precursor alone still stops up to 650 °C in rev-vdW-DF2. Other residues, or fragments that don't reach bare C, can still shut the face, so that is no sign of stability either.", "rev-vdW-DF2": {"outcomes": {"50 to 150 °C": "no growth of RuAl, with solid C favoured", "175 to 200 °C": "no growth of RuAl, with solid AlN favoured", "225 °C": "no growth of RuAl, with solid AlN favoured; the co-reactant by itself, from the clean face, goes on depositing its own metal", "250 °C": "the cycles deposit an excess of the co-reactant's metal, with solid AlN favoured; the co-reactant by itself, from the clean face, goes on depositing its own metal", "275 to 325 °C": "the cycles deposit an excess of the co-reactant's metal, with solid C favoured; the co-reactant by itself, from the clean face, goes on depositing its own metal", "350 to 425 °C": "the cycles deposit an excess of the co-reactant's metal, with solid C favoured", "450 to 475 °C": "the cycles deposit an excess of the co-reactant's metal, with solid C favoured; the co-reactant by itself, from the clean face, goes on depositing its own metal", "500 to 650 °C": "the cycles deposit an excess of the co-reactant's metal; the co-reactant by itself, from the clean face, goes on depositing its own metal"}, "°C": [100, 150, 200, 250, 300, 350, 400], "Ru in a cycle": [0, 0, 0, 0, 0, 0, 0], "Al in a cycle": [0, 0.059, 0.13, 2.6, 4.0, 10, 220], "Ru from the precursor alone, with no sink for its carbon": [0, 0, 0, 0, 0, 0, 0], "Ru from the precursor alone, if its residues can form solids, and its carbon graphite, with no barrier": [0, 0, 0, 0, 0, 0, 0], "atoms from Al(N(CH3)2)3 alone, in one dose after a long exposure of the clean face": [0, 0.089, 0.081, 0.15, 0.43, 0.023, -0.0094], "still_changing_in_the_last_cycle": "150, 200 and 250 to 350 °C", "C left in broken ligands by its first dose": [0, 0, 0.0052, 0.012, 0.024, 0.041, 0.061], "at_225_°C_where_the_cycles_give_no_growth": {"left_on_each_nm2": {"Al*": 7.7, "CH3*": 5.3, "AlH(N(CH3)2)2*": 1.5, "H*": 0.4}, "most_limiting_step": "CH3* + H* → CH4*, in the dose and purge of H2. Its barrier on the bare face is 1.46 eV. Made ten times faster both ways, it raises the growth a few cycles later from 2e-08 to 6.2e-08, the most of 3 tried that pile up no residue. Over the last 20 of 200 more cycles the mean growth is 7e-08 with that haste, and 2e-08 without."}}, "r²SCAN+rVV10": {"outcomes": {"50 to 200 °C": "no growth of RuAl, with solid C favoured", "225 to 350 °C": "no growth of RuAl, with solid AlN favoured", "375 °C": "the cycles deposit an excess of the co-reactant's metal, with solid AlN favoured; the co-reactant by itself, from the clean face, goes on depositing its own metal", "400 to 600 °C": "the cycles deposit an excess of the co-reactant's metal, with solid C favoured; the co-reactant by itself, from the clean face, goes on depositing its own metal", "625 to 650 °C": "the cycles deposit an excess of the co-reactant's metal; the co-reactant by itself, from the clean face, goes on depositing its own metal"}, "°C": [100, 150, 200, 250, 300, 350, 400], "Ru in a cycle": [0, 0, 0, 0, 0, 0, 0], "Al in a cycle": [0, 0, 0.048, 0.015, 0.016, 0.23, 3.6], "Ru from the precursor alone, with no sink for its carbon": [0, 0, 0, 0, 0, 0, 0], "Ru from the precursor alone, if its residues can form solids, and its carbon graphite, with no barrier": [0, 0, 0, 0, 0, 0, 0], "atoms from Al(N(CH3)2)3 alone, in one dose after a long exposure of the clean face": [0, 0, 0.01, 0.025, 0.019, 0.026, 1.7], "still_changing_in_the_last_cycle": "225 to 250 and 325 °C", "C left in broken ligands by its first dose": [0, 0, 0, 0.0074, 0.023, 0.042, 0.064], "at_350_°C_where_the_cycles_give_no_growth": {"left_on_each_nm2": {"Al*": 6.2, "cyclo[CCCHCHCH]*": 3.8, "AlH(N(CH3)2)2*": 1.9}}}, "optB88-vdW": {"outcomes": {"50 to 125 °C": "no growth of RuAl, with solid C favoured", "150 to 200 °C": "no growth of RuAl, with solid AlN favoured", "225 °C": "no growth of RuAl, with solid AlN favoured; the co-reactant by itself, from the clean face, goes on depositing its own metal", "250 to 275 °C": "the cycles deposit an excess of the co-reactant's metal, with solid AlN favoured; the co-reactant by itself, from the clean face, goes on depositing its own metal", "300 to 475 °C": "the cycles deposit an excess of the co-reactant's metal, with solid C favoured; the co-reactant by itself, from the clean face, goes on depositing its own metal", "500 to 650 °C": "the cycles deposit an excess of the co-reactant's metal; the co-reactant by itself, from the clean face, goes on depositing its own metal"}, "°C": [100, 150, 200, 250, 300, 350, 400], "Ru in a cycle": [0, 0, 0, 0, 0, 0, 0], "Al in a cycle": [0, 0.062, 0.044, 1.2, 34, 460, 3600], "Ru from the precursor alone, with no sink for its carbon": [0, 0, 0, 0, 0, 0, 0], "Ru from the precursor alone, if its residues can form solids, and its carbon graphite, with no barrier": [0, 0, 0, 0, 0, 0, 0], "atoms from Al(N(CH3)2)3 alone, in one dose after a long exposure of the clean face": [0, 0.016, 0.049, 1.1, 32, 440, 3900], "still_changing_in_the_last_cycle": "175 to 200 °C", "C left in broken ligands by its first dose": [0, 0.0071, 0.016, 0.034, 0.063, 0.1, 0.13], "at_225_°C_where_the_cycles_give_no_growth": {"left_on_each_nm2": {"Al*": 8.7, "CH3*": 5.5, "AlH(N(CH3)2)2*": 1.9, "H*": 0.45}}}, "RPBE": {"outcomes": {"50 to 150 °C": "no growth of RuAl, with solid C favoured", "175 to 225 °C": "no growth of RuAl; the co-reactant by itself, from the clean face, goes on depositing its own metal", "250 to 650 °C": "the cycles deposit an excess of the co-reactant's metal; the co-reactant by itself, from the clean face, goes on depositing its own metal"}, "°C": [100, 150, 200, 250, 300, 350, 400], "Ru in a cycle": [0, 0, 0, 0, 0, 0, 0], "Al in a cycle": [0, 0.048, 0.22, 1.4, 11, 39, 39], "Ru from the precursor alone, with no sink for its carbon": [0, 0, 0, 0, 0, 0, 0], "Ru from the precursor alone, if its residues can form solids, and its carbon graphite, with no barrier": [0, 0, 0, 0, 0, 0, 0], "atoms from Al(N(CH3)2)3 alone, in one dose after a long exposure of the clean face": [0, 0.043, 0.2, 1.3, 11, 39, 39], "still_changing_in_the_last_cycle": "150 to 200 °C", "C left in broken ligands by its first dose": [0, 0, 0, 0, 0, 0, 0], "at_225_°C_where_the_cycles_give_no_growth": {"left_on_each_nm2": {"Al*": 5.4, "H*": 0.38}}}, "rev-vdW-DF2, if every adsorbate crowds every other": {"50 to 175 °C": "no growth of RuAl, with solid C favoured", "200 to 225 °C": "no growth of RuAl, with solid AlN favoured", "250 °C": "the cycles deposit an excess of the co-reactant's metal, with solid C favoured; the co-reactant by itself, from the clean face, goes on depositing its own metal", "275 to 350 °C": "the cycles deposit an excess of the co-reactant's metal; the co-reactant by itself, from the clean face, goes on depositing its own metal", "375 to 500 °C": "the cycles deposit an excess of the co-reactant's metal, with solid C favoured; the co-reactant by itself, from the clean face, goes on depositing its own metal", "525 to 650 °C": "the cycles deposit an excess of the co-reactant's metal; the co-reactant by itself, from the clean face, goes on depositing its own metal"}}, "one_simulated_cycle": {"about": "Cycle 23 of rev-vdW-DF2's simulation at 400 °C, on each nm². Only the largest amounts are given.", "doses": [{"dose": "Ru(EtCp)2", "gases_given_off_less_taken_up": {}, "left_after_its_purge": {"Al*": 8.5, "cyclo[CCCHCHCH]*": 3.8}, "change_in_solids": {"Al(s)": 0.052}}, {"dose": "Al(N(CH3)2)3", "gases_given_off_less_taken_up": {"CH3NCH2(g)": 53000, "AlH(N(CH3)2)2(g)": 52000, "[Al(N(CH3)2)3]2(g)": -21000, "Al(N(CH3)2)3(g)": -11000, "HN(CH3)2(g)": 310, "AlH2(N(CH3)2)(g)": 57, "H2(g)": 26}, "left_after_its_purge": {"Al*": 8.6, "cyclo[CCCHCHCH]*": 3.8}, "change_in_solids": {"Al(s)": 220}}, {"dose": "H2", "gases_given_off_less_taken_up": {}, "left_after_its_purge": {"Al*": 8.6, "cyclo[CCCHCHCH]*": 3.8}, "change_in_solids": {}}]}, "simulated_window_up_to_400_°C": {"rev-vdW-DF2": "none", "r²SCAN+rVV10": "none", "optB88-vdW": "none", "RPBE": "none", "agreement": "No functional has one.", "rev-vdW-DF2, if every adsorbate crowds every other": "none", "rev-vdW-DF2, if the steps whose tops weren't found have no barrier": "none"}}